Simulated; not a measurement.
{"step": "Rh(acac)(cod)* + H* → Rh(cod)* + Hacac*", "covered_by": "H*, 8 in the cell, or 5.1 a nm²", "abbreviations": {"Hacac": "acetylacetone (enol), C5H8O2", "acac": "acetylacetonate, C5H7O2", "cod": "1,5-cyclooctadiene, C8H12"}, "face": "Rh(111)", "about": "Part of a network of reactions for the thermal atomic layer deposition of Rh on itself. The slab was cut from the crystal at rev-vdW-DF2's lattice (a = 3.811 Å), and is 6.6 Å thick, with its lowest 50% of atoms held. In rev-vdW-DF2's tests of this slab with Cl, CO and an adatom, a finer k-mesh than the energies' moved an energy of adsorption by up to 0.01 eV (0.6%), a wider cell (where the site was the same) by 0.04 eV (2.1%), and more held layers by 0.06 eV (3.0%), where the percentages are of those energies' mean size. The clean slab has no moment in rev-vdW-DF2, but r²SCAN+rVV10 has a magnetic state that is 3 meV an atom lower, which isn't used.", "method": "Plane-wave PAW DFT in our DFT code. rev-vdW-DF2 made the structures and vibrations, from starts that learned potentials proposed, and r²SCAN+rVV10, optB88-vdW and RPBE are single points on those structures. optB88-vdW is close kin to rev-vdW-DF2, so their agreement shows little. RPBE has no dispersion, so it binds large fragments too weakly, to the slab and to each other. A star marks what is adsorbed. Energies are electronic, with no zero-point energy unless they say so. PET-MAD ran with D3 dispersion. The slab is Rh100, with its lowest 50 atoms held, in a cell of 1.57 nm² by 27.5 Å, with a dipole correction. Its k-mesh is 2×2 shifted for structures and 3×3 for energies, which are extrapolated from a Gaussian smearing of 0.2 eV. Each energy had a search for lower electronic states. rev-vdW-DF2's also tested for a magnet, and the other methods have spin only where it found one. In a bond or a structure the slab's atoms are marked (s) and the layer's (l), and z is from the slab's highest atom under the layer alone. Atoms count as bonded within 1.22 times the sum of their covalent radii plus 0.1 Å, and hollows of different stacking aren't told apart. Wavenumbers are with the slab held still, so by the reduced mass the stretch of a bond to one of its atoms is too low, by up to about half where that atom is much the lighter. The layer is held still too, so the stretch of a heavy atom's bond to one of its light atoms can be several times too low. The layer's copies are spectators, and whatever the equation names is added to them. Every structure has that same count, which stay whole on the slab but are arranged anew, and its energy is taken against the layer alone, as its own search arranged it, which needn't be the lowest way. What is added can squeeze the spectators into the rest of a small cell, which can cost more than on a wide face at this coverage. Only a metal atom that is added, bare or in a complex, may bond to spectators, and not if one of its ligands is their like. Any other bond to one counts as another species, and so as another step. Whether such a layer would form, or last at a process's temperature, isn't tested here. Each reactant and product is at its lowest found, in a cell of its own with the whole layer. But Rh(acac)(cod)* was sought by landing the free molecule, so a lower form may lie behind a barrier. A path may pass through such a form, and the values still count from the given one.", "the_layer_alone_in_rev-vdW-DF2": {"copies_by_their_bonds": {"H to 3 Rh": 8}}, "search": "The learned potential PET-MAD began 64 scans, tried tops in 96 further arrangements of the spectators, and refined the lowest. DFT tried 2 of its lowest paths, and a lower one may exist. Moves between sites, of the spectators too, are taken to be faster than the step.", "known_errors": ["Against 15 barriers of small molecules on Ru, Rh, Ir and NiAl, derived from measurements (three are those of functionals that match molecular beams, one of them RPBE), the mean absolute error was 0.41 eV (46% of the mean size) in rev-vdW-DF2, 0.50 (55%) in r²SCAN+rVV10, 0.35 (39%) in optB88-vdW and 0.16 (18%) in RPBE. On average rev-vdW-DF2 put the 7 from the gas 0.56 eV (77%) too low, the 5 splittings on the surface 0.29 eV (31%) too low and the 3 recombinations 0.28 eV (22%) too high. In rev-vdW-DF2, 29 differences between them of over 0.2 eV (0.87 on average) were 58% off, and 86% had the right sign. So rev-vdW-DF2 missed our pass mark (0.2 eV and 25%, with differences under 50% off and 85% right in sign). RPBE met it. Trends between faces are barely tested. No measured case had a halogen, a precursor or a large ligand, or was on Mo or a silicide.", "In all 26 whole reactions that were checked against tabulated enthalpies (of metal halides, carbonyls and RuO₄), all four methods put the way from the gaseous precursor to the film too far uphill, by a mean 1.6 to 1.9 eV a molecule (47% to 57% of the mean size). Their spread doesn't show this error, and how it's shared among the steps is unknown.", "That check is of clean faces. Among spectators only two values were checked, water's binding among O on Ru and CO's barrier to burning among O on Rh (with 0.44 of a layer, against the measured 0.5), and the mean absolute error was 0.18 eV (20% of the mean size) in rev-vdW-DF2, 0.33 (37%) in r²SCAN+rVV10, 0.18 (21%) in optB88-vdW and 0.27 (30%) in RPBE. These are too few for a pass.", "A lower arrangement may exist. A fragment that is no step's reactant has seldom had such a start.", "Of 161 random states and tops on covered faces, a search twice as long from another seed found one lower by over 0.1 eV for 29 (18%), by 1.12 eV at most, and only a higher one for 25. It found one for 1 of the 2 that had none.", "In 14 random cases with no spin in the narrower cells, VASP's r²SCAN+rVV10 gave the saddles' heights over their two ends within 0.008 eV of this program's on average (1.0% of their mean size), and 0.04 eV at worst."], "outcome": "The top is a saddle that was converged on DFT's forces, with a negative curvature along its mode. DFT relaxations from its two sides gave the structures before and after it. Those could stop at 0.05 eV/Å, so either may be a shelf and no true minimum.", "top_above_the_reactants_eV": {"covered": {"rev-vdW-DF2": 1.26, "r²SCAN+rVV10": 1.49, "optB88-vdW": 1.26, "RPBE": 1.12, "range": "0.37 eV, 29% of their mean size (0.23 eV without RPBE)"}}, "rates": {"about": "By transition-state theory, at kT/h over the highest in free energy of the top and the two sides, with no tunnelling, diffusion or count of equivalent paths. Where two fragments meet, a constant is per site, and is to be multiplied by both coverages. The adsorbate's atoms vibrate harmonically on a rigid slab, with imaginary modes and those under 50 cm⁻¹ raised to that, which understates the entropy of what is loosely bound. They leave out the layer's own vibrations and the entropy of its arrangements. The products apart have no energy here, so no rise to them is counted.", "°C": [200, 300, 400], "forward": {"rev-vdW-DF2_zero_point_change_to_the_top_eV": -0.1, "rev-vdW-DF2_prefactor_over_the_top_at_300_°C_per_s": "1.3e+14", "log10_rate_constant_per_s": {"rev-vdW-DF2": [1.7, 4.0, 5.6], "r²SCAN+rVV10": [-0.8, 1.9, 3.8], "optB88-vdW": [1.7, 4.0, 5.6], "RPBE": [3.1, 5.2, 6.6], "range": [3.9, 3.3, 2.8], "range_without_RPBE": [2.5, 2.1, 1.8]}}}, "in_rev-vdW-DF2": {"apart": {"Rh(acac)(cod)*": "Rh to 2 Rh; C to 1 Rh (×3); O to 1 Rh (×2)", "H*": "H to 3 Rh"}, "along_the_path": {"before": {"eV_against_the_top_on_the_structures_mesh": -0.63, "parting_Rh1–O15_Å": 2.16, "forming_O7–H36_Å": 2.45, "bonded": "Rh to 3 Rh; C to 1 Rh (×2); O to 1 Rh; H to 1 Rh"}, "top": {"eV_against_the_top_on_the_structures_mesh": 0.0, "parting_Rh1–O15_Å": 2.4, "forming_O7–H36_Å": 1.34, "bonded": "Rh to 3 Rh; C to 1 Rh (×2); O to 1 Rh; H to 1 Rh"}, "after": {"eV_against_the_top_on_the_structures_mesh": -0.9, "parting_Rh1–O15_Å": 3.98, "forming_O7–H36_Å": 1.02, "bonded": "Rh to 3 Rh; C to 1 Rh (×3); O to 1 Rh"}}, "at_the_top": {"bonds_to_the_slab_Å": {"Rh1–Rh(s)": [2.62, 2.77, 2.81], "C8–Rh(s)": [2.2], "C10–Rh(s)": [2.17], "O15–Rh(s)": [2.07], "H36–Rh(s)": [1.84]}, "own_bonds_Å": {"C2–C6": 1.51, "C6–O7": 1.29, "C6–C8": 1.44, "C8–C10": 1.48, "C10–C11": 1.52, "C10–O15": 1.36, "Rh1–C16": 2.14, "Rh1–C18": 2.13, "C16–C18": 1.42, "C18–C20": 1.51, "C20–C23": 1.54, "Rh1–C26": 2.22, "C23–C26": 1.52, "Rh1–C28": 2.17, "C26–C28": 1.4, "C28–C30": 1.51, "C16–C33": 1.52, "C30–C33": 1.54}, "bader_charge_e": -0.02, "bader_charges_e": {"Rh1": 0.43, "C2": 0.01, "C6": 0.73, "O7": -1.07, "C8": -0.12, "C10": 0.54, "C11": 0.02, "O15": -1.01, "C16": -0.07, "C18": -0.07, "C20": 0.04, "C23": 0.05, "C26": -0.08, "C28": -0.08, "C30": 0.05, "C33": 0.05}, "work_function_eV": {"the_layer_alone": 5.48, "with_it": 4.23}, "wavenumbers_cm-1": "1139i 43 60 65 79 82 95 102 108 116 140 166 169 175 193 195 235 236 244 255 271 296 312 336 355 370 412 423 454 468 486 499 537 555 614 665 671 749 773 788 800 809 820 833 847 858 870 891 922 942 957 960 963 975 983 984 992 1000 1047 1072 1096 1133 1151 1161 1167 1191 1201 1214 1228 1264 1283 1298 1318 1334 1335 1337 1356 1362 1373 1394 1408 1409 1416 1417 1431 1437 1446 1456 1483 2727 2783 2891 2898 2903 2909 2914 2937 2949 2958 2960 2969 2975 2981 2991 3017 3020 3044 3057", "to_the_nearest_spectators_Å": ["H36–H(l) 1.99", "H9–H(l) 2.56", "H24–H(l) 2.72"]}}, "notes": ["Some of the clean face's values are from a cell of another width.", "The clean face's top is no saddle."], "run_times": ["a search for a fragment's layers with the learned potential PET-MAD (137 atoms): 1,607 s on 16 vCPUs (AMD EPYC).", "anneals by molecular dynamics, and relaxations with a learned potential, and not DFT (108 atoms): 67 s on one shared H100.", "relaxations with a learned potential, and not DFT (108 atoms): 1 s on one shared H100.", "rev-vdW-DF2 relaxation of a slab in our DFT code, 4 runs (108 atoms): 54 to 100 s each on 16 vCPUs (AMD EPYC, Intel Xeon).", "rev-vdW-DF2 single point on a slab in our DFT code, with a search for lower electronic states, 4 runs (108 to 144 atoms): 49 to 1,569 s each on 16 vCPUs (AMD EPYC).", "a search for a fragment's poses with the learned potential PET-MAD (135 atoms): 2,110 s on 16 vCPUs (AMD EPYC).", "a search for a step's saddles with the learned potential PET-MAD, 2 runs (136 to 144 atoms): 9,016 to 10,157 s each on 16 vCPUs (AMD EPYC, Intel Xeon).", "a search for a fragment's poses among spectators with the learned potential PET-MAD (143 atoms): 1,866 s on 16 vCPUs (Intel Xeon).", "rev-vdW-DF2 search for a saddle and its ends in our DFT code, with the learned potential PET-MAD choosing the steps (144 atoms): 11,707 s on 16 vCPUs (Intel Xeon).", "r²SCAN+rVV10 single point on a slab in our DFT code, with a search for lower electronic states, 2 runs (108 to 144 atoms): 271 to 416 s each on 16 vCPUs (AMD EPYC).", "optB88-vdW single point on a slab in our DFT code, with a search for lower electronic states, 2 runs (108 to 144 atoms): 90 to 191 s each on 16 vCPUs (AMD EPYC).", "RPBE single point on a slab in our DFT code, with a search for lower electronic states, 2 runs (108 to 144 atoms): 100 to 101 s each on 16 vCPUs (AMD EPYC).", "rev-vdW-DF2 force constants of an adsorbate by finite differences in our DFT code, 6 runs (144 atoms): 1,414 to 3,207 s each on 16 vCPUs (AMD EPYC, Intel Xeon)."]}